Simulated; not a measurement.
{"material": "amorphous MgTiO₃ on GaN", "family": "amorphous insulators on GaN and silicon carbide", "design": {"channel": "GaN", "host": "Mg", "guest": "Ti", "share": 0.5, "nitrogen": 0}, "what": "one cell of amorphous MgTiO₃", "formula": "Mg23Ti23O69", "method": "Quenched from the melt with the learned potential PET-MAD, which also gave the vibrations, and relaxed with its cell in r²SCAN (our DFT code). The gap with vibrations is from one snapshot, so its difference from the gap at rest is noisy. A gap is at Γ. It passes over one filled level for every 20 anions, and up to as many empty ones that are spread over fewer than ten atoms. The optical permittivity is from r²SCAN in VASP.", "check_against_measurements": {"summary": "Barriers for holes were compared with 18 photoemission values from three groups, mostly of simple oxides on GaN. A change of insulator within one group's values was 0.63 eV off, against 1.03 eV for predicting no change, but among the metal oxides alone it was hardly better than predicting no change. Barriers for electrons failed the same check (1.6 eV off, no better than no change), and oxynitrides, the interface's own dipole and the other properties are unchecked.", "properties": {"barrier for holes": {"bar": "missed, with an error in a change of 0.63 eV, where 0.5 was allowed and predicting no change gives 1.03", "least_change_taken_as_resolved": "0.65 eV"}}, "failed": {"barrier for electrons": "an error in a change of 1.63 eV, against a bar of 0.50 and 1.60 for predicting no change"}}, "known_limit": "Against 12 measured cases on GaN and SiC, ten of this method's conduction edges were within about 0.8 eV, as often high as low. MgO's was about 3 eV too low, and that of an oxide of Al and Ti 1.5 eV too high. So a change in the barrier for electrons between insulators was no better than predicting none.", "caveats": ["By our own rule, a cell is partly crystallised if its cations' strongest Bragg peak is over half a perfect crystal's. Glassy ones have 0.15 to 0.4 of it, and some lie between.", "The hybrid's gaps of these glasses can miss those of real films by about 2 eV either way. Silica's is 9.9 eV against a measured 8.9 (Afanas'ev and Stesmans, 2000), and MgO's barriers on GaN are 2.3 eV for holes and 0.1 for electrons, against a measured 1.2 and 2.8 (Supardan and colleagues, 2019)."], "quench_ps": 14.4, "partly_crystallised": false, "density_g_cm3": 3.293, "optical_permittivity_zz": 3.833, "gap_ev": {"r2scan": 3.823, "hse06": 5.083, "dielectric_dependent_pbe0": 5.965, "dielectric_dependent_pbe0_with_vibrations": 5.491}, "cations": {"Mg": {"anions_around": 4.87, "median_bond_angstrom": 2.042}, "Ti": {"anions_around": 5.217, "median_bond_angstrom": 1.906}}, "largest_force_left_ev_angstrom": 0.045, "structure_from_learned_potential": {"lattice_angstrom": [[11.216, 0.0, 0.0], [0.0, 11.216, 0.0], [0.0, 0.0, 11.216]], "sites_fractional": [["Ti", 0.6222, 0.1337, 0.1202], ["Mg", 0.7443, 0.2959, 0.8912], ["Mg", 0.0887, 0.6745, 0.8181], ["Mg", 0.9148, 0.6246, 0.5646], ["Ti", 0.645, 0.5039, 0.6543], ["O", 0.3401, 0.2117, 0.4291], ["O", 0.392, 0.7227, 0.8789], ["O", 0.7678, 0.5169, 0.5473], ["Ti", 0.0567, 0.3851, 0.9122], ["Ti", 0.3819, 0.6028, 0.7682], ["O", 0.0976, 0.3381, 0.7634], ["O", 0.9349, 0.6793, 0.3922], ["Mg", 0.6429, 0.8955, 0.9133], ["O", 0.357, 0.999, 0.5232], ["O", 0.8883, 0.2323, 0.5552], ["O", 0.5175, 0.1346, 0.7248], ["O", 0.4709, 0.6516, 0.209], ["O", 0.4268, 0.973, 0.8717], ["O", 0.9147, 0.4247, 0.3856], ["Mg", 0.8293, 0.7007, 0.2618], ["O", 0.1674, 0.6916, 0.3369], ["Ti", 0.0905, 0.9113, 0.6692], ["Mg", 0.9297, 0.7902, 0.0039], ["Mg", 0.0437, 0.8282, 0.3835], ["O", 0.2229, 0.0214, 0.0247], ["O", 0.3067, 0.783, 0.0869], ["Ti", 0.963, 0.274, 0.4207], ["O", 0.0866, 0.5602, 0.519], ["O", 0.5507, 0.3893, 0.5978], ["Mg", 0.2597, 0.8735, 0.9198], ["O", 0.3522, 0.2259, 0.9026], ["Ti", 0.4928, 0.1149, 0.8935], ["Mg", 0.4532, 0.4998, 0.489], ["O", 0.7169, 0.4421, 0.7862], ["O", 0.6708, 0.022, 0.4927], ["O", 0.0062, 0.6073, 0.1719], ["O", 0.5976, 0.5622, 0.3956], ["Ti", 0.7427, 0.4641, 0.3804], ["O", 0.4457, 0.348, 0.1151], ["Ti", 0.9296, 0.1236, 0.6751], ["O", 0.9699, 0.5592, 0.7372], ["Mg", 0.3846, 0.9994, 0.6988], ["O", 0.5694, 0.297, 0.9017], ["Mg", 0.2276, 0.6873, 0.5158], ["Ti", 0.0627, 0.5751, 0.3547], ["O", 0.0841, 0.0584, 0.5765], ["O", 0.1252, 0.8271, 0.5373], ["O", 0.8906, 0.9328, 0.382], ["O", 0.2835, 0.1709, 0.6728], ["Ti", 0.7643, 0.8867, 0.4667], ["Mg", 0.7063, 0.1446, 0.3677], ["O", 0.7498, 0.6719, 0.7702], ["O", 0.7222, 0.2533, 0.0863], ["O", 0.7196, 0.0349, 0.2102], ["O", 0.1426, 0.4261, 0.3204], ["O", 0.4533, 0.123, 0.0734], ["Mg", 0.1777, 0.1863, 0.8166], ["Ti", 0.5186, 0.7061, 0.3591], ["O", 0.1021, 0.7754, 0.9634], ["O", 0.2973, 0.4252, 0.5591], ["O", 0.8641, 0.6254, 0.9807], ["O", 0.7802, 0.5327, 0.2172], ["O", 0.6589, 0.9038, 0.7389], ["O", 0.2338, 0.6276, 0.7039], ["O", 0.4695, 0.5424, 0.0107], ["Ti", 0.4312, 0.0117, 0.3678], ["O", 0.1235, 0.2543, 0.4743], ["O", 0.0337, 0.078, 0.7992], ["Mg", 0.8941, 0.0476, 0.91], ["Ti", 0.4058, 0.4972, 0.1799], ["Mg", 0.1599, 0.6518, 0.0758], ["O", 0.886, 0.4042, 0.9305], ["O", 0.6924, 0.3214, 0.3691], ["O", 0.5361, 0.1319, 0.2924], ["O", 0.8372, 0.8381, 0.1523], ["O", 0.5755, 0.8115, 0.0504], ["O", 0.9283, 0.0742, 0.0779], ["Mg", 0.2188, 0.9164, 0.1683], ["Ti", 0.2511, 0.3552, 0.4217], ["Mg", 0.4238, 0.2936, 0.6803], ["Ti", 0.9103, 0.9784, 0.21], ["O", 0.3035, 0.0075, 0.2861], ["O", 0.259, 0.515, 0.1333], ["O", 0.398, 0.6739, 0.4568], ["Ti", 0.8404, 0.5506, 0.833], ["O", 0.15, 0.2693, 0.9881], ["O", 0.8257, 0.8862, 0.8992], ["O", 0.0567, 0.9131, 0.2272], ["O", 0.2302, 0.9133, 0.7474], ["O", 0.1163, 0.5283, 0.9382], ["O", 0.6404, 0.0639, 0.966], ["O", 0.9007, 0.1701, 0.3096], ["Mg", 0.6751, 0.0653, 0.6706], ["Mg", 0.8855, 0.2296, 0.1452], ["Mg", 0.4168, 0.2528, 0.2664], ["Ti", 0.8042, 0.8279, 0.7359], ["O", 0.391, 0.422, 0.3327], ["O", 0.8085, 0.1616, 0.7892], ["O", 0.2526, 0.2316, 0.1974], ["O", 0.4997, 0.8731, 0.3158], ["O", 0.8069, 0.773, 0.5728], ["O", 0.508, 0.6082, 0.6677], ["O", 0.9822, 0.3709, 0.1269], ["Mg", 0.1539, 0.3686, 0.1549], ["Mg", 0.6508, 0.8727, 0.2002], ["O", 0.9862, 0.8041, 0.7403], ["O", 0.3835, 0.44, 0.8032], ["Mg", 0.1437, 0.4712, 0.6569], ["Ti", 0.8971, 0.5093, 0.1036], ["Ti", 0.4487, 0.3803, 0.9485], ["Ti", 0.2852, 0.163, 0.0559], ["Ti", 0.2332, 0.1194, 0.5301], ["Ti", 0.447, 0.7156, 0.0402], ["O", 0.8586, 0.9857, 0.6403], ["O", 0.6936, 0.7816, 0.3505]]}, "structure_after_r2scan": {"lattice_angstrom": [[10.933, -0.269, 0.145], [-0.269, 11.216, -0.107], [0.145, -0.107, 11.375]], "sites_fractional": [["Ti", 0.6239, 0.124, 0.1296], ["Mg", 0.7468, 0.2945, 0.8569], ["Mg", 0.0905, 0.6767, 0.8163], ["Mg", 0.9159, 0.6358, 0.565], ["Ti", 0.6446, 0.5152, 0.6523], ["O", 0.3491, 0.2203, 0.4335], ["O", 0.393, 0.7149, 0.8849], ["O", 0.7666, 0.5239, 0.5423], ["Ti", 0.0552, 0.3862, 0.9198], ["Ti", 0.3793, 0.6003, 0.7683], ["O", 0.0947, 0.3386, 0.7702], ["O", 0.9361, 0.682, 0.3916], ["Mg", 0.6268, 0.9036, 0.9065], ["O", 0.3764, 0.0055, 0.5328], ["O", 0.9002, 0.2331, 0.5524], ["O", 0.5317, 0.1396, 0.7337], ["O", 0.4697, 0.6519, 0.2081], ["O", 0.4408, 0.971, 0.8758], ["O", 0.9064, 0.4291, 0.38], ["Mg", 0.8347, 0.6981, 0.2599], ["O", 0.1716, 0.6867, 0.3388], ["Ti", 0.0978, 0.9084, 0.6706], ["Mg", 0.9217, 0.7934, 0.9934], ["Mg", 0.0556, 0.831, 0.3811], ["O", 0.2288, 0.0221, 0.0277], ["O", 0.3049, 0.7861, 0.0891], ["Ti", 0.9728, 0.2856, 0.415], ["O", 0.0772, 0.5587, 0.5178], ["O", 0.5447, 0.3976, 0.5969], ["Mg", 0.2624, 0.8753, 0.9234], ["O", 0.3587, 0.2216, 0.8981], ["Ti", 0.5023, 0.1204, 0.9025], ["Mg", 0.4502, 0.5045, 0.493], ["O", 0.7152, 0.4388, 0.7724], ["O", 0.6697, 0.0197, 0.488], ["O", 0.9977, 0.6093, 0.1721], ["O", 0.5945, 0.5625, 0.3928], ["Ti", 0.7363, 0.4615, 0.3811], ["O", 0.4101, 0.3449, 0.1055], ["Ti", 0.9415, 0.1212, 0.6642], ["O", 0.9697, 0.559, 0.7359], ["Mg", 0.3965, 0.9991, 0.705], ["O", 0.5806, 0.302, 0.9191], ["Mg", 0.2265, 0.6819, 0.5174], ["Ti", 0.057, 0.5719, 0.3548], ["O", 0.0929, 0.0502, 0.5762], ["O", 0.1297, 0.8236, 0.5377], ["O", 0.8987, 0.9352, 0.3779], ["O", 0.2904, 0.175, 0.6728], ["Ti", 0.7687, 0.8896, 0.4658], ["Mg", 0.7097, 0.145, 0.3665], ["O", 0.7448, 0.665, 0.7647], ["O", 0.7124, 0.2552, 0.1284], ["O", 0.7257, 0.0292, 0.2155], ["O", 0.1221, 0.4061, 0.3286], ["O", 0.4544, 0.1264, 0.0764], ["Mg", 0.1825, 0.1934, 0.8158], ["Ti", 0.5208, 0.7043, 0.358], ["O", 0.0993, 0.7763, 0.9595], ["O", 0.2853, 0.4388, 0.5525], ["O", 0.8569, 0.6234, 0.9794], ["O", 0.771, 0.5286, 0.2146], ["O", 0.6506, 0.9012, 0.7333], ["O", 0.2309, 0.6257, 0.7047], ["O", 0.4708, 0.5411, 0.0169], ["Ti", 0.439, 0.0035, 0.3747], ["O", 0.1277, 0.2445, 0.479], ["O", 0.0371, 0.0762, 0.7936], ["Mg", 0.889, 0.0507, 0.9057], ["Ti", 0.3942, 0.4978, 0.1782], ["Mg", 0.153, 0.6572, 0.0748], ["O", 0.8783, 0.4031, 0.9243], ["O", 0.6809, 0.3176, 0.3827], ["O", 0.5339, 0.1267, 0.2926], ["O", 0.8395, 0.8338, 0.1492], ["O", 0.5762, 0.8171, 0.0491], ["O", 0.93, 0.0732, 0.0751], ["Mg", 0.2324, 0.9263, 0.173], ["Ti", 0.2485, 0.3535, 0.4233], ["Mg", 0.4385, 0.288, 0.6913], ["Ti", 0.9175, 0.9754, 0.2055], ["O", 0.2951, 0.0008, 0.3152], ["O", 0.2431, 0.52, 0.1434], ["O", 0.3993, 0.6767, 0.4604], ["Ti", 0.8367, 0.5486, 0.8312], ["O", 0.1554, 0.2744, 0.9898], ["O", 0.8178, 0.8862, 0.8921], ["O", 0.0631, 0.9097, 0.2219], ["O", 0.2373, 0.9095, 0.7512], ["O", 0.116, 0.533, 0.9367], ["O", 0.6533, 0.0725, 0.9675], ["O", 0.9086, 0.1788, 0.3092], ["Mg", 0.6812, 0.0628, 0.6655], ["Mg", 0.8849, 0.2269, 0.147], ["Mg", 0.4137, 0.247, 0.2651], ["Ti", 0.7956, 0.8261, 0.7312], ["O", 0.3861, 0.4219, 0.3257], ["O", 0.8141, 0.1571, 0.7788], ["O", 0.2399, 0.2179, 0.2038], ["O", 0.5004, 0.8697, 0.3099], ["O", 0.8009, 0.7737, 0.57], ["O", 0.5047, 0.6159, 0.6643], ["O", 0.9796, 0.3731, 0.1119], ["Mg", 0.1489, 0.3606, 0.1611], ["Mg", 0.657, 0.8661, 0.1986], ["O", 0.9829, 0.8012, 0.7356], ["O", 0.3911, 0.439, 0.805], ["Mg", 0.1282, 0.4712, 0.6566], ["Ti", 0.8874, 0.5091, 0.0993], ["Ti", 0.4507, 0.3833, 0.9493], ["Ti", 0.2826, 0.1709, 0.0563], ["Ti", 0.2472, 0.1189, 0.5299], ["Ti", 0.4458, 0.7154, 0.0442], ["O", 0.8566, 0.9848, 0.6302], ["O", 0.6965, 0.7813, 0.3492]]}, "run_times": ["r²SCAN and HSE06 on the channel's crystal in our DFT code (4 atoms): 11 s on 16 vCPUs (Intel Xeon).", "melt, quench and vibrations of the glass with PET-MAD, 6 runs (115 atoms): 2,374 to 3,459 s each on 4 vCPUs (AMD EPYC).", "r²SCAN relaxation of the glass in our DFT code, 6 runs (115 atoms): 113 to 442 s each on 16 vCPUs (AMD EPYC, Intel Xeon).", "levels of the glass in our DFT code, once with HSE06 and twice with dielectric-dependent PBE0, 6 runs (115 atoms): 313 to 863 s each on 16 vCPUs (AMD EPYC, Intel Xeon).", "melt and quench of the insulator on the channel with PET-MAD, 10 runs (297 atoms): 1,488 to 5,029 s each on 16 vCPUs (AMD EPYC, Intel Xeon).", "r²SCAN relaxation of the stack in our DFT code, 10 runs (387 atoms): 340 to 1,315 s each on 16 vCPUs (AMD EPYC, Intel Xeon)."]}